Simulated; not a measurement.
{"title": "HF breaking the Si–O back bond of (*O)₃SiH, with NH₃ as the proton's relay, on α-cristobalite SiO₂(101) with 4.9 Si–H per nm²", "sort": "cleavage of a back bond", "process": "chemical etching, by neutral molecules or atoms in a vacuum, with no ions, light or solvent", "equation": "(*O)₃SiH + HF(g) + NH₃(g) → (*O)₂SiHF + *OH + NH₃(g)", "notation": "A star marks an atom that is bound to the rest of the solid, a dot a dangling bond, and (g) one molecule or atom in the gas.", "surface": "α-cristobalite SiO₂(101) with 4.9 Si–H per nm².", "molecules": ["HF, hydrogen fluoride", "NH₃, ammonia"], "series": [{"series": "A molecule breaks one of a surface atom's bonds (the etchant: HF; the surface: α-cristobalite SiO₂(101) with 4.9 Si–H per nm²; the site: 1; the bond: to *O (a back bond); the atom's end groups: H; the atom's bonds to the solid: 3)", "what_changes": "the proton's relay", "here": "NH₃"}, {"series": "A molecule breaks one of a surface atom's bonds (the etchant: HF; the proton's relay: NH₃; the atom's end groups: H; the atom's bonds to the solid: 3; the kind of bond: one to the solid)", "what_changes": "the surface and its site, and where an atom has unlike bonds the one that breaks", "here": "α-cristobalite SiO₂(101) with 4.9 Si–H per nm²; site 1; (*O)₃SiH; bond to *O (a back bond)"}], "method": {"slab": "The slab was cut from the bulk crystal, with two sheets of tetrahedra. Its lowest layers are held at the bulk's places, and their cut bonds are capped with H. Its top was annealed with the learned potential PET-MAD-S 1.6, and r²SCAN+rVV10 then chose among several forms. For this record DFT relaxed all but the 40 held atoms of the slab's 104 (Si₃₂H₁₆O₅₆), in a periodic cell of 12.86 by 12.86 Å at 99° (1.63 nm²) that is 25 Å high. The cell's sides and the held atoms' places were set beforehand, with our DFT code, another plane-wave PAW code.", "dft": "Plane-wave PAW DFT in VASP 6.6.1, with a cutoff of 500 eV, the Γ point alone, Gaussian smearing of 0.01 eV and a dipole correction. Each gas is one molecule in a box, at the same cutoff. The PAW datasets are VASP's F_GW_new, H_GW, N_GW_new, O_GW_new and Si, whose projectors are applied in real space on slabs. Structures were converged on r²SCAN+rVV10's own forces, to 0.03 eV/Å unless a doubt says otherwise, by our optimiser, in which a learned potential only chooses the next point. Each energy is then a single point from a fresh start, with its total moment held at a whole number. Where a closed shell on a slab had orbitals that polarise easily, or a narrow gap, a start with opposed moments was tried too, and a triplet if that won, if the gap was narrow or, in r²SCAN+rVV10, if one atom had filled and empty levels close together. A molecule with a small gap was tried at other total moments. Other methods began from r²SCAN+rVV10's moments, and on a slab kept an open shell's total. The lowest state is given, and that search can miss a lower one. The values in HSE06-D3(BJ), rev-vdW-DF2 and RPBE are such single points on r²SCAN+rVV10's structures, and not those methods' own minima or saddles. RPBE has no dispersion term, so can put a state that dispersion binds, as it does a large adsorbed molecule, far too high. Short launches in RPBE start each run, seed its spins, and print the charges of r²SCAN+rVV10's orbitals, which they then hold still. Their energies and forces, of which VASP can warn, aren't used. HSE06's exact exchange is on VASP's coarser grid (PRECFOCK = Fast), which by an estimate puts about 1% of such cases off by 0.02 to 0.05 eV, or over 10% of a small value.", "search": "Paths were searched with the potential PET-MAD (PET-MAD-S 1.6, learned from r²SCAN without spin), with D3(BJ) added. From 3 choices of reacting atoms it relaxed 179 poses with the bonds half made, tried to climb from 26 of them to saddles, and drove the bonds from 16 other starts, and found 31 paths, repeats included. 9 of the lowest paths were then tried in DFT. The record gives one that runs downhill from the gas if there is one, and otherwise the lowest, preferring those without side reactions. Each saddle has a negative curvature in DFT, and was followed down on both sides. A lower path, or another reaction altogether, may exist. Any barrier between the gas and the path's start wasn't searched for in DFT. Beside those counts, a second search from 40 new starts, with another learned potential, offered DFT two further paths. The lowest product was also sought by a second search, from new starts. Adsorbed forms were then sought again, by 234 relaxations on PET-MAD, this time also keeping those in which a proton passes to a base. DFT relaxed none of the new forms.", "clusters": "A value “on a cluster” is the slab's in HSE06-D3(BJ), plus the named method's less HSE06-D3(BJ)'s on H10FNO3Si2, which is cut from each structure around the reacting atoms, with H on its 5 cut bonds. A gas is its own cluster. Those runs are PySCF's, all-electron and scalar-relativistic (X2C), with density fitting and no counterpoise correction. The functionals are in x2c-TZVPPall with added diffuse functions, and the VV10 and rVV10 terms are evaluated on densities that were converged without them. CCSD(T) is on restricted Hartree–Fock orbitals in x2c-TZVPPall, with a frozen core, and without the empty natural orbitals that MP2 and HSE06 hardly fill. MP2 adds those orbitals and the step to x2c-QZVPPall with diffuse functions, without extrapolating. Whatever the cluster leaves out, such as most of a molecule's binding by dispersion, stays the hybrid's. In six steps of deposition, ωB97M-V's values on a cluster lay a mean 0.07 eV (6%) from its values on the whole slab in our DFT code, mostly binding more, and 0.19 eV (25%) for one adsorption.", "zero_point_terms": "They are harmonic, from the vibrations of 12 atoms at and around the reacting bonds, with all the others held. DFT's are from central differences of 0.03 Å, which soften the turning of an X–H, so that a free H₂'s or HF's reads up to about 200i cm⁻¹. "}, "known_errors": ["Where 17 saddles from the same search were set against experiments, mostly for small molecules on silicon and metals, r²SCAN+rVV10's energy from the gas was off by 0.38 eV on average (70% of their mean size), and too low in 16. Against seven measured activation energies of eliminations from silanes, halodisilanes and germanes in the gas, r²SCAN+rVV10 with zero-point terms was off by 0.18 eV on average (8%), and missed our mark on the changes between like reactions (0.28 eV off, or about 100% of their mean size). On those molecules ωB97M-V (7%) and CCSD(T) (5%) met our marks. The highest step of one atom's removal didn't predict the measured activation energies of eight whole etches of Si and SiO₂, and missed our mark. Three of those, all by halogens or their atoms, had a stage for which no path to a stable product was found, and the other five were off by 0.8 eV on average (about 80%). These checks, and any counts of repeated searches, are from calculations in our DFT code, another code. The quickest 26 of 28 steps that were searched afresh in both codes had the same sort of outcome, though in one a search found only a part of the path. Their r²SCAN+rVV10 barriers and other energies differed by a mean 0.018 eV (under 2%), and by at most 0.05 eV but for two reaction energies (0.13 and 0.28 eV), whose searches probably found different products. The other 2 weren't compared.", "In a random 44 steps with a whole barrier, a harder search from another seed moved that by a mean 0.04 eV (3%), and lowered no highest saddle by over 0.05 eV, but in two it found only a barrier 0.3 or 0.5 eV (5 or 48%) higher. Of eight with a partial or stray path, it lowered one by 1.05 eV (75% of those barriers' mean). Of 11 with no barrier, it gave a saddle in one. ", "Energies are electronic ones, extrapolated to no smearing, with no zero-point, thermal or entropy terms and no spin–orbit coupling. They hold for this slab and coverage, and the slab's size wasn't varied for this case.", "A lower adsorbed form may still lie nearby. "], "doubts": ["Some of these results are doubtful; see the notes after them."], "reacting_bonds": {"mechanism_searched": "The reacting Si atom gains F, and the O atom from which it parts gains H. The proton goes by way of NH₃, which takes it and gives up one of its own.", "site_and_mechanism": "by a relay", "bonds_to_form": ["Si81–F105", "N107–H106", "O85–H108"], "bonds_to_break": ["F105–H106", "N107–H108", "Si81–O85"]}, "outcome": "One saddle was found on the path. The step's largest rise is from the adsorbed complex to the products apart.", "values": [{"quantity": "barrier, for a later part of the step", "definition": "The energy of the saddle less that of the adsorbed complex. The path itself starts 0.17 eV above the latter, and no barrier between those two was calculated.", "eV": {"r²SCAN+rVV10": 0.46, "CCSD(T) on a cluster": 0.63, "HSE06-D3(BJ)": 0.58, "rev-vdW-DF2": 0.5, "RPBE": 0.79, "ωB97M-V on a cluster": 0.56}, "agreement": "The slab's 3 methods with dispersion span 0.12 eV, or 26% of r²SCAN+rVV10's value.", "zero_point_term_to_add_eV": {"r²SCAN+rVV10": -0.02}}, {"quantity": "saddle's energy from the gas, for a later part of the step", "definition": "The energy of the saddle less that of the reactants apart. It's negative where the saddle lies below the gas's level.", "eV": {"r²SCAN+rVV10": -0.52, "CCSD(T) on a cluster": -0.17, "HSE06-D3(BJ)": -0.33, "rev-vdW-DF2": -0.39, "RPBE": 0.45, "ωB97M-V on a cluster": -0.29}, "agreement": "The slab's 3 methods with dispersion agree on the sign, and span 0.19 eV, or 37% of r²SCAN+rVV10's value. RPBE, without dispersion, has the opposite sign to r²SCAN+rVV10.", "zero_point_term_to_add_eV": {"r²SCAN+rVV10": 0.13}}, {"quantity": "reverse barrier, for a part of the step", "definition": "The energy of the saddle less that of the path's end.", "eV": {"r²SCAN+rVV10": 0.09, "CCSD(T) on a cluster": 0.22, "HSE06-D3(BJ)": 0.13, "rev-vdW-DF2": 0.05, "RPBE": 0.16, "ωB97M-V on a cluster": 0.17}, "agreement": "The slab's 3 methods with dispersion span 0.08 eV.", "zero_point_term_to_add_eV": {"r²SCAN+rVV10": -0.05}}, {"quantity": "largest rise", "definition": "Each method's own largest rise from one state to a later one, between the reactants and the products, among the states that it calculated. In r²SCAN+rVV10 it's from the adsorbed complex to the products apart. In r²SCAN+rVV10 its surface after the step lies 0.44 eV above the lowest product found, so a better way to the gas may need up to that much less.", "eV": {"r²SCAN+rVV10": 1.0, "CCSD(T) on a cluster": 0.95, "HSE06-D3(BJ)": 1.05, "rev-vdW-DF2": 1.05, "RPBE": 0.86, "ωB97M-V on a cluster": 0.96}, "agreement": "The slab's 3 methods with dispersion span 0.05 eV, or 5% of r²SCAN+rVV10's value.", "zero_point_term_to_add_eV": {"r²SCAN+rVV10": -0.06}}, {"quantity": "adsorption energy", "definition": "The energy of the adsorbed complex less that of the reactants apart. It's negative where the gas binds, before it reacts. Only places near the reacting sites were searched.", "eV": {"r²SCAN+rVV10": -0.98, "CCSD(T) on a cluster": -0.8, "HSE06-D3(BJ)": -0.9, "rev-vdW-DF2": -0.89, "RPBE": -0.35, "ωB97M-V on a cluster": -0.85}, "agreement": "The slab's 3 methods with dispersion agree on the sign, and span 0.09 eV, or 9% of r²SCAN+rVV10's value. RPBE, without dispersion, has the same sign as r²SCAN+rVV10.", "zero_point_term_to_add_eV": {"r²SCAN+rVV10": 0.16}}, {"quantity": "reaction energy", "definition": "The energy of the products apart less that of the reactants apart. It's negative where the step releases energy. The surface after was relaxed from this path's end, and may not be in its lowest form.", "eV": {"r²SCAN+rVV10": 0.02, "CCSD(T) on a cluster": 0.15, "HSE06-D3(BJ)": 0.15, "rev-vdW-DF2": 0.15, "RPBE": 0.52, "ωB97M-V on a cluster": 0.11}, "agreement": "The slab's 3 methods with dispersion agree on the sign, and span 0.13 eV.", "zero_point_term_to_add_eV": {"r²SCAN+rVV10": 0.1}}, {"quantity": "reaction energy to the lowest product found", "definition": "The same equation's energy, to the lowest product of a separate search over sites and conformers, which a learned potential proposed and DFT relaxed. No path to that product was calculated. This case's series take this value. Its route or site: by a relay. In it O57 is bonded to H108 and Si53; Si81 is bonded to H101, F105, O78 and O85; F105 is bonded to Si81; H108 is bonded to O57.", "eV": {"r²SCAN+rVV10": -0.42, "HSE06-D3(BJ)": -0.28, "rev-vdW-DF2": -0.34, "RPBE": -0.06}, "agreement": "The slab's 3 methods with dispersion agree on the sign, and span 0.14 eV, or 33% of r²SCAN+rVV10's value. RPBE, without dispersion, has the same sign as r²SCAN+rVV10."}, {"quantity": "reaction energy before anything leaves", "definition": "The energy of the path's end less that of the reactants apart.", "eV": {"r²SCAN+rVV10": -0.61, "CCSD(T) on a cluster": -0.39, "HSE06-D3(BJ)": -0.46, "rev-vdW-DF2": -0.45, "RPBE": 0.28, "ωB97M-V on a cluster": -0.46}, "agreement": "The slab's 3 methods with dispersion agree on the sign, and span 0.16 eV, or 26% of r²SCAN+rVV10's value. RPBE, without dispersion, has the opposite sign to r²SCAN+rVV10.", "zero_point_term_to_add_eV": {"r²SCAN+rVV10": 0.18}}, {"quantity": "desorption energy of what leaves", "definition": "The energy of the products apart less that of the path's end. It includes the surface's relaxation afterwards, and no barrier to it was searched for. In r²SCAN+rVV10 its surface after the step lies 0.44 eV above the lowest product found, so a better way to the gas may need up to that much less.", "eV": {"r²SCAN+rVV10": 0.63, "CCSD(T) on a cluster": 0.54, "HSE06-D3(BJ)": 0.61, "rev-vdW-DF2": 0.6, "RPBE": 0.24, "ωB97M-V on a cluster": 0.57}, "agreement": "The slab's 3 methods with dispersion agree on the sign, and span 0.03 eV, or 5% of r²SCAN+rVV10's value. RPBE, without dispersion, has the same sign as r²SCAN+rVV10.", "zero_point_term_to_add_eV": {"r²SCAN+rVV10": -0.08}}], "notes": ["No rate is given, since the barrier or the vibrations that were calculated don't support one."], "states": {"about": "All of these are r²SCAN+rVV10's, unless a key names another method. An atom's number is its place in the cell, and a bonded neighbour is any atom within about 1.3 times the sum of the covalent radii, which at a saddle can be a mere contact. Energies count from the surface before the step, with any arriving gas far away. An imaginary wavenumber is from DFT's curvature along a direction that the optimiser's model gave, so its size is roughly a lower limit. Stiff vibrations are the harmonic ones above 1300 cm⁻¹, of the atoms around the reacting bonds alone. A slab's gap and edges are those of the whole thin slab at its k-points, surface states and underside included, so they aren't the material's own. Where a molecule has no bound empty level, its LUMO is a state of its box. The dipole is the whole cell's, and is positive where its positive end is on top. Bader's charges are from VASP's smooth valence density, in basins that critic2 found, and in tests lay up to 0.23 e from those of our DFT code (about 6% of Si's, and 10% of H's). ", "in_order": [{"state": "the surface before the step", "is": "a minimum", "lengths_Å": {"Si81–O85": 1.62}, "stiff_vibrations_per_cm": [2306], "bonded_neighbours_Å": {"Si81": "H101 1.47, O85 1.62, O78 1.62, O57 1.63", "O85": "Si61 1.61, Si81 1.62"}, "bader_charges_e": {"Si81": 3.11, "O85": -1.62}, "gap_eV": {"r²SCAN+rVV10": 7.39, "HSE06-D3(BJ)": 8.44}, "band_edges_from_the_vacuum_eV": {"r²SCAN+rVV10": {"highest_filled": -8.13, "lowest_empty": -0.74}, "HSE06-D3(BJ)": {"highest_filled": -8.95, "lowest_empty": -0.51}}, "dipole_e_Å": 0.07, "angles_deg": {"Si81–O85–Si61": 140}}, {"state": "the first arriving gas", "is": "a molecule of HF", "lengths_Å": {"F105–H106": 0.92}, "stiff_vibrations_per_cm": [4055], "bonded_neighbours_Å": {"F105": "H106 0.92", "H106": "F105 0.92"}, "bader_charges_e": {"F105": -0.77, "H106": 0.77}, "homo_lumo_gap_eV": {"r²SCAN+rVV10": 9.72, "HSE06-D3(BJ)": 10.73}}, {"state": "the second arriving gas", "is": "a molecule of NH₃", "lengths_Å": {"N107–H108": 1.01}, "stiff_vibrations_per_cm": [1663, 1665, 3449, 3570, 3574], "bonded_neighbours_Å": {"N107": "H109 1.01, H108 1.01, H110 1.01", "H108": "N107 1.01"}, "bader_charges_e": {"N107": -1.23, "H108": 0.41}, "homo_lumo_gap_eV": {"r²SCAN+rVV10": 6.21, "HSE06-D3(BJ)": 6.75}}, {"state": "the adsorbed complex", "is": "a minimum off the path, the lowest that was found with the gas whole, which may lie at another site", "energy_eV": -0.98, "lengths_Å": {"N107–H106": 1.59, "F105–H106": 0.98, "N107–H108": 1.02, "F105–Si61": 3.24, "H108–Si83": 2.99}, "stiff_vibrations_per_cm": [1650, 1655, 2291, 2825, 3442, 3556, 3568], "bonded_neighbours_Å": {"Si61": "O72 1.61, O85 1.62, O65 1.62, O45 1.62", "Si83": "H103 1.47, O59 1.62, O87 1.62, O77 1.63", "F105": "H106 0.98", "H106": "F105 0.98", "N107": "H110 1.01, H109 1.01, H108 1.02", "H108": "N107 1.02"}, "bader_charges_e": {"Si61": 3.25, "Si83": 3.1, "F105": -0.83, "H106": 0.74, "N107": -1.27, "H108": 0.48, "sum over the atoms from the gas": -0.01}, "gap_eV": {"r²SCAN+rVV10": 7.07, "HSE06-D3(BJ)": 7.86}, "dipole_e_Å": 0.09}, {"state": "the path's start", "is": "a minimum", "energy_eV": -0.81, "lengths_Å": {"Si81–F105": 1.87, "N107–H106": 1.14, "O85–H108": 3.51, "F105–H106": 1.31, "N107–H108": 1.02, "Si81–O85": 1.66}}, {"state": "the saddle", "is": "a saddle", "energy_eV": -0.52, "lengths_Å": {"Si81–F105": 1.63, "N107–H106": 1.02, "O85–H108": 1.19, "F105–H106": 2.3, "N107–H108": 1.31, "Si81–O85": 1.96}, "angles_deg": {"H106–F105–Si81": 110, "O85–Si81–F105": 81, "F105–H106–N107": 109, "H108–N107–H106": 105, "N107–H108–O85": 170, "Si81–O85–H108": 102}, "imaginary_wavenumber_per_cm": 281, "stiff_vibrations_per_cm": [1409, 1608, 1650, 1698, 2140, 3418, 3527, 3562], "bonded_neighbours_Å": {"Si81": "H101 1.50, F105 1.63, O57 1.65, O78 1.66, O85 1.96", "O85": "H108 1.19, Si61 1.62, Si81 1.96", "F105": "Si81 1.63", "H106": "N107 1.02", "N107": "H110 1.01, H106 1.02, H109 1.02, H108 1.31", "H108": "O85 1.19, N107 1.31"}, "bader_charges_e": {"Si81": 3.15, "O85": -1.53, "F105": -0.86, "H106": 0.48, "N107": -1.27, "H108": 0.6}, "gap_eV": {"r²SCAN+rVV10": 6.0, "HSE06-D3(BJ)": 6.44}, "dipole_e_Å": 0.41}, {"state": "the path's end", "is": "a minimum", "energy_eV": -0.61, "lengths_Å": {"Si81–F105": 1.59, "N107–H106": 1.01, "O85–H108": 1.01, "F105–H106": 2.5, "N107–H108": 1.68, "Si81–O85": 2.7}, "stiff_vibrations_per_cm": [1647, 1661, 2342, 2879, 3434, 3549, 3569], "bonded_neighbours_Å": {"Si81": "H101 1.46, F105 1.59, O57 1.61, O78 1.63", "O85": "H108 1.01, Si61 1.60", "F105": "Si81 1.59", "H106": "N107 1.01", "N107": "H110 1.01, H106 1.01, H109 1.02", "H108": "O85 1.01"}, "bader_charges_e": {"Si81": 3.12, "O85": -1.51, "F105": -0.85, "H106": 0.43, "N107": -1.25, "H108": 0.68}, "gap_eV": {"r²SCAN+rVV10": 6.89, "HSE06-D3(BJ)": 7.48}, "dipole_e_Å": 0.34}, {"state": "the surface after the step", "is": "a minimum", "lengths_Å": {"Si81–F105": 1.59, "O85–H108": 0.96, "Si81–O85": 2.73}, "stiff_vibrations_per_cm": [2353, 3857], "bonded_neighbours_Å": {"Si81": "H101 1.46, F105 1.59, O57 1.61, O78 1.62", "O85": "H108 0.96, Si61 1.61", "F105": "Si81 1.59", "H108": "O85 0.96"}, "bader_charges_e": {"Si81": 3.11, "O85": -1.48, "F105": -0.85, "H108": 0.69}, "gap_eV": {"r²SCAN+rVV10": 7.25, "HSE06-D3(BJ)": 8.08}, "band_edges_from_the_vacuum_eV": {"r²SCAN+rVV10": {"highest_filled": -7.96, "lowest_empty": -0.71}, "HSE06-D3(BJ)": {"highest_filled": -8.73, "lowest_empty": -0.65}}, "dipole_e_Å": 0.1}, {"state": "the leaving gas", "is": "a molecule of NH₃", "lengths_Å": {"N107–H106": 1.01}, "stiff_vibrations_per_cm": [1660, 1663, 3446, 3568, 3569], "bonded_neighbours_Å": {"H106": "N107 1.01", "N107": "H110 1.01, H106 1.01, H109 1.01"}, "bader_charges_e": {"H106": 0.4, "N107": -1.2}, "homo_lumo_gap_eV": {"r²SCAN+rVV10": 6.21, "HSE06-D3(BJ)": 6.75}}]}, "structures": {"about": "Positions in Å of the reacting groups and the atoms that hold them, with the vacuum along +z. The minima and saddles are r²SCAN+rVV10's. The slab is periodic in its plane, so two bonded atoms may be printed a cell apart.", "the path's start": "O57 5.39 11.28 11.63; Si61 7.41 13.93 11.83; O78 3.79 13.03 12.47; Si81 5.13 12.23 13.04; O85 6.47 13.20 12.90; H101 5.08 11.06 13.93; F105 4.82 13.09 14.66; H106 4.72 14.39 14.77; N107 4.59 15.51 14.92; H108 5.48 15.99 14.79; H109 3.92 15.87 14.22; H110 4.24 15.70 15.85", "the saddle": "O57 5.65 11.34 11.69; Si61 7.34 13.99 11.85; O78 3.79 13.21 12.45; Si81 4.86 12.04 12.96; O85 6.25 13.42 12.90; H101 3.92 10.91 13.20; F105 5.19 12.14 14.56; H106 4.91 14.30 15.30; N107 5.21 14.95 14.57; H108 5.84 14.21 13.69; H109 4.39 15.34 14.12; H110 5.75 15.70 14.99", "the path's end": "O57 5.39 11.06 11.79; Si61 7.51 14.03 11.79; O78 3.73 12.96 12.49; Si81 4.53 11.64 13.02; O85 6.59 13.39 12.92; H101 3.57 10.61 13.41; F105 5.23 11.91 14.42; H106 4.98 14.20 15.39; N107 5.27 14.90 14.72; H108 6.17 14.00 13.61; H109 4.44 15.23 14.24; H110 5.67 15.68 15.23"}, "notes_on_the_results": {"doubts": ["At the path's start F105–H106 parted already. No saddle was located for that, and one may lie higher."]}, "run_times": ["search for the lowest product with the learned potential PET-MAD and D3(BJ), 2 runs (106 to 110 atoms): 271 to 365 s each on 16 vCPUs (AMD EPYC, Intel Xeon).", "search for the step's paths with the learned potential PET-MAD and D3(BJ) (110 atoms): 4,632 s on 16 vCPUs (AMD EPYC).", "starts for a second search with the learned potential PET-MAD and D3(BJ) (110 atoms): 345 s on 8 vCPUs (AMD EPYC).", "searches for saddles and their ends with a learned potential, and not DFT (110 atoms): 95 s on one shared H100.", "single points on a second search's paths with the learned potential PET-MAD and D3(BJ) (110 atoms): 299 s on 4 vCPUs (AMD EPYC).", "first guesses at the step's saddles with the learned potential PET-MAD and D3(BJ) (106 atoms): 231 s on 16 vCPUs (Intel Xeon).", "relaxations with a learned potential, and not DFT (106 atoms): 46 s on one shared H100.", "checks of the proposed structures with the learned potential PET-MAD and D3(BJ) (106 atoms): 21 s on 8 vCPUs (AMD EPYC).", "search for adsorbed complexes with the learned potential PET-MAD and D3(BJ), 2 runs (110 atoms): 550 to 579 s each on 16 vCPUs (AMD EPYC, Intel Xeon).", "single points of a molecule or a capped cluster in HSE06-D3(BJ), ωB97M-V, r²SCAN+rVV10, in a triple-zeta basis, in PySCF, 8 runs (2 to 17 atoms): 10 to 170 s each on 8 vCPUs (AMD EPYC).", "CCSD(T) of a molecule or a capped cluster in a triple-zeta basis, with MP2 in a quadruple-zeta one, in PySCF, 5 runs (2 to 13 atoms): 10 to 203 s each on 8 vCPUs (AMD EPYC).", "CCSD(T) of a molecule or a capped cluster in a triple-zeta basis, with MP2 in a quadruple-zeta one, in PySCF, 3 runs (17 atoms): 287 to 331 s each on 16 vCPUs (Intel Xeon)."]}